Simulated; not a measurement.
{"formula": "Mg2RhAg", "space_group": "P4/mmm", "property": "plasma frequency and Fermi velocity", "method": {"name": "r²SCAN", "program": "The DFT code and BoltzTraP2 26.3.1", "known_error": "In our tests on 28 metals, its plasma frequencies missed the measured ones by 13% in the median and were mostly too high, most of all in the magnets Fe and FeSn, at 1.7 and 2.6 times the measured."}, "notes": ["BoltzTraP2 interpolated the bands from 294 irreducible k-points. The sums over the Fermi surface are at 300 K, without spin–orbit coupling. The plasma frequency is Drude's, unscreened. All electrons are taken to have one mean free path λ, which isn't calculated. Correlations that make electrons heavier are left out."], "values": {"plasma_frequency_eV": 6.03, "rms_fermi_velocity_1e5_m_per_s": 8.06, "resistivity_times_mean_free_path_1e-16_ohm_m2": 11.4, "lowest_plasma_frequency_eV": 3.68, "highest_plasma_frequency_eV": 6.91, "resistivity_times_mean_free_path_along_best_axis_1e-16_ohm_m2": 8.7, "resistivity_times_mean_free_path_along_worst_axis_1e-16_ohm_m2": 29.3}, "structure": {"cell": {"a": 4.466, "c": 3.225}, "sites": [["Mg", "2e", 0, 0.5, 0.5], ["Rh", "1a", 0, 0, 0], ["Ag", "1c", 0.5, 0.5, 0]], "relaxed_in": "r²SCAN", "starting_structure": "a calculated one from the Open Quantum Materials Database"}, "ground_state": {"method": "r²SCAN", "program": "dft", "energy_above_hull_meV_per_atom": 19, "magnetic_order": "none"}, "notes_on_the_results": {"notes": ["The plasma frequency is 6.91 eV in the ab plane and 3.68 along c, with a root mean square of 6.03. On their own k-mesh, these sums have 0.34 states per eV and atom at the Fermi level.", "The resistivity times λ is 8.70 × 10⁻¹⁶ Ω m² in the ab plane and 29.3 along c, with a harmonic mean of 11.4.", "The remaining notes are on the crystal's structure and ground state.", "The crystal lies 19 meV per atom above another structure of this formula, one from OQMD in space group P4/mmm too but with its atoms arranged differently."]}, "run_times": {"this_property": ["r²SCAN single point with band energies, 3 runs (4 atoms, 686 k-points): from 8 s (bands at 120 k-points) to 14 s (bands at 320 k-points) on 4 vCPUs (AMD EPYC), summing to 33 s.", "BoltzTraP2, band interpolation and Boltzmann transport, 2 runs (4 atoms, 3 bands): 10 s (120 irreducible k-points) and 10 s (294 irreducible k-points) on 4 vCPUs (AMD EPYC).", "Together these used 3.5 vCPU-minutes."]}}